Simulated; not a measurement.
{"formula": "Li2HfF6", "space_group": "P-31m", "property": "point defect", "of": {"defect": "S on F's site"}, "method": {"name": "DD-RSH-CAM supercell at one k-point, with the atoms held where r²SCAN left them after a search in PBEsol, and corrected for its size", "program": "VASP 6.6.1, with our DFT code for the band gap and the permittivities, and pydefect 0.10.1 for the correction", "known_error": "Four deep acceptors' levels were 0.4 to 1.2 eV deeper than measured."}, "notes": ["Charges from +3 to −1 were calculated, in a supercell of 72 atoms whose images lie 9.9 Å apart. There, at one mean-value k-point, away from Γ, VASP relaxed 16 defect structures with PBEsol, and then, with r²SCAN, the best at each charge that the defect held. A relaxation stops, often at its first step in the second functional, once it is predicted to gain under 4 meV more in the first or 8 meV in the second, and that gain is counted. One that runs out of steps may have up to 50 meV left. The size correction (after Kumagai and Oba) uses a static permittivity of 7.9 to 9.8 by axis.", "The remaining notes are on the crystal's structure and ground state.", "The gap of a halide in r²SCAN is typically 25 to 35% too narrow, by our tests."], "caution": "Some of these results are doubtful; see the notes after them.", "values": {"host_band_gap_eV": 14.12, "stable_charges": [3, 2, 1, 0, -1], "further_charges_may_be_stable": true, "transition_levels": [{"charges": "+3/+2", "above_valence_band_eV": 5.93, "below_conduction_band_eV": 8.19}, {"charges": "+2/+1", "above_valence_band_eV": 5.94, "below_conduction_band_eV": 8.18}, {"charges": "+1/0", "above_valence_band_eV": 7.05, "below_conduction_band_eV": 7.07}, {"charges": "0/-1", "above_valence_band_eV": 8.05, "below_conduction_band_eV": 6.07}]}, "structure": {"cell": {"a": 4.942, "c": 4.62}, "sites": [["Li", "2c", "1/3", "2/3", 0], ["Hf", "1b", 0, 0, 0.5], ["F", "6k", 0.3293, 0, 0.2442]], "relaxed_in": "r²SCAN", "starting_structure": "a measured one from the Crystallography Open Database"}, "ground_state": {"method": "r²SCAN", "program": "our DFT code", "energy_above_hull_meV_per_atom": 0, "magnetic_order": "none"}, "notes_on_the_results": {"notes": ["VASP then ran DD-RSH-CAM on five of the defect's structures and on the perfect cell, with the atoms held. Those are the states that were stable in r²SCAN or might become so, and the hybrid hasn't tested any other charge. The valence-band top is the perfect cell's highest level, moved by r²SCAN's step from its k-point to the true top, and the gap of 14.1 eV is DD-RSH-CAM's by our DFT code. These values leave out spin–orbit coupling, which narrows the ground state's gap by 0.08 eV. DD-RSH-CAM's share of exact exchange falls from 100% at short range to 45% at long range, which is the inverse of the crystal's electronic permittivity, and is half way between at 0.3 Å. Where a band edge is made of d levels whose shell isn't full, DD-RSH-CAM's gap can be far too wide: by 1 to 3 eV in the monoxides from MnO to NiO (Liu et al., 2020, J. Phys.: Condens. Matter 32, 015502). In our tests it is 0.7 eV too wide in TiO₂, whose shell is empty, and in LiCoO₂, whose cobalt has no moment, it is 6.5 eV where HSE06 gives 4.2.", "As the Fermi level rises through the gap, the defect's charge goes from +3 to +2, then +1, then 0, then −1. (+3/+2) lies 5.93 eV above the valence-band top and 8.19 eV below the conduction-band bottom. (+2/+1) lies 5.94 eV above the valence-band top and 8.18 eV below the conduction-band bottom. (+1/0) lies 7.05 eV above the valence-band top and 7.07 eV below the conduction-band bottom. (0/−1) lies 8.05 eV above the valence-band top and 6.07 eV below the conduction-band bottom.", "Counting from the valence-band top, the study from r²SCAN's energies, in HSE06's gap of 9.9 eV, has (+3/+2) at 2.85 eV; (+2/+1) at 3.21 eV; (+1/0) at 4.07 eV; (0/−1) at 5.21 eV. That puts (+3/+2) 7.05 eV, (+2/+1) 6.69 eV, (+1/0) 5.83 eV and (0/−1) 4.69 eV below HSE06's conduction-band bottom.", "At a charge of −1, it has 2 Li at 2.31 Å, 2 Hf at 2.34 to 2.65 Å and 3 F at 2.77 Å, where F had 2 Li at 2.00 Å, 1 Hf at 2.01 Å and 3 F at 2.87 to 2.90 Å, and lies 0.6 Å off the site. At a charge of 0, with one unpaired electron and 84% of the atoms' spin on one S, it has 2 Li at 2.40 Å, 2 Hf at 2.48 to 2.87 Å and 6 F at 2.75 to 2.92 Å, where F had 2 Li at 2.00 Å, 1 Hf at 2.01 Å and 6 F at 2.87 to 2.90 Å, and lies 0.5 Å off the site. At a charge of +1, it has 1 F at 1.76 Å, where F had 2 Li at 2.00 Å and 1 Hf at 2.01 Å (of which 2 Li are now 2.37 Å away and 1 Hf is now 2.50 Å away), and lies 0.4 Å off the site, and one F atom has moved 0.7 Å towards the defect's site. At a charge of +2, with one unpaired electron and 81% of the atoms' spin on one S, it has 1 F at 1.64 Å, where F had 2 Li at 2.00 Å and 1 Hf at 2.01 Å (of which 2 Li are now 2.51 Å away and 1 Hf is now 2.63 Å away), and lies 0.4 Å off the site, and one F atom has moved 0.8 Å towards the defect's site. At a charge of +3, it has 2 F at 1.61 Å, where F had 2 Li at 2.00 Å and 1 Hf at 2.01 Å (of which 2 Li are now 2.42 to 2.99 Å away and 1 Hf is now 2.98 Å away), and lies 1.2 Å off the site, and one Li atom has moved 1.4 Å away from the defect's site.", "At a charge of +3, DD-RSH-CAM leaves a force of 2.1 eV/Å, net of any in the perfect cell, on an atom, so that state might gain up to some tenths of an eV by relaxing.", "No charge more positive than +3 was calculated, though it may reach one, so a level may be missing. Only the nearest neighbours are listed, so longer bonds may be left out.", "The charge +2 is stable by only 0.01 eV, which is within this method's error, so it may not be stable at all.", "The remaining notes are on the crystal's structure and ground state.", "Learned potentials relaxed some other structures of this formula and put them higher, and DFT didn't calculate them, so one may still be lower."]}, "run_times": {"this_property": ["Our DFT code, r²SCAN DFPT permittivity and Born charges with their ground state (9 atoms, 5×5×5 k-mesh, further k-points of its own for the field's response): 11 s on 4 vCPUs (AMD EPYC).", "Our DFT code, RPA@r²SCAN dielectric matrix at one q-point with its ground state (9 atoms, 2×2×2 k-mesh, 877 empty bands, 150 eV screening cutoff): 20 s on 4 vCPUs (Intel Xeon).", "Our DFT code, DD-RSH-CAM single point (9 atoms, 4×4×4 k-mesh): 21 s on 16 vCPUs (Intel Xeon).", "Our DFT code, DD-RSH-CAM's screened stand-in single point with band energies (9 atoms, 4×4×4 k-mesh, bands at 2 k-points): 20 s on 16 vCPUs (Intel Xeon).", "Our DFT code, r²SCAN single point (9 atoms, 5×5×5 k-mesh): 7 s on 4 vCPUs (Intel Xeon).", "Our DFT code, HSE06 single point with band energies (9 atoms, 4×4×4 k-mesh, bands at 2 k-points): 8 s on 16 vCPUs (AMD EPYC).", "Our DFT code, r²SCAN single point with band energies (9 atoms, 252 k-points, bands at 4 k-points): 10 s on 4 vCPUs (Intel Xeon).", "Our DFT code, r²SCAN DFPT Γ-point phonons, permittivity and Born charges with their ground state (9 atoms, 5×5×5 k-mesh, further k-points of its own for the field's response): 13 s on 16 vCPUs (Intel Xeon).", "pydefect, finite-size charge corrections, 21 runs: 2 to 3 s each on 4 vCPUs, summing to 48 s.", "Its runs, timed or not, include those on the perfect crystal, and the semilocal search for the defect's structures."]}}